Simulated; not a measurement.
{"formula": "Be", "space_group": "P6_3/mmc", "property": "the elastic constants, and the bulk, shear and Young's moduli", "method": {"name": "small strains, starting from the crystal as relaxed in optB88-vdW", "program": "VASP 6.6.1", "run_in": "optB88-vdW", "as_run": ["VASP strained the relaxed crystal, in optB88-vdW."], "in_general": "The cell is strained slightly along each independent direction, its atoms are relaxed, and the elastic constants are read from the stresses, in the ground state's own method and magnetic order. The moduli are Hill's means for a dense polycrystal at 0 K. They say how a perfect crystal gives at first, and nothing of when it yields or breaks. Our DFT code, VASP or ABINIT gives the forces and stresses, and our own scripts fit the constants to them. Outside our DFT code they also relax the atoms, and they correct VASP's stress for its cutoff."}, "notes": ["VASP strained the relaxed crystal, in optB88-vdW."], "values": {"bulk_modulus_in_GPa": 121, "shear_modulus_in_GPa": 155, "Young's_modulus_in_GPa": 327}, "structure": {"cell": {"a": 2.262, "c": 3.544}, "sites": [["Be", "2c", "1/3", "2/3", 0.25]], "relaxed_in": "optB88-vdW", "starting_structure": "a measured one from the Crystallography Open Database"}, "notes_on_the_results": {"notes": ["Elastic constants in GPa (atoms relaxed under strains of about 2%, x along a and y in the plane of a and b): C₁₁ = 302, C₁₂ = 23.6, C₁₃ = 17.0, C₃₃ = 375, C₄₄ = 167.", "A polycrystal, by Hill's mean: bulk modulus 121 GPa, shear modulus 155 GPa, Young's modulus 327 GPa, Poisson's ratio 0.05."]}, "run_times": {"this_calculation": ["The learned potential PET-OMat, finite-difference Hessian to precondition DFT's relaxation, 4 runs (2 atoms): 1 to 13 s each on 4 vCPUs, summing to 24 s.", "VASP, optB88-vdW relaxation in a fixed cell for the elastic constants, 4 runs (2 atoms, 29,808 k-points): from 24 s (1 step) to 3.2 min (3 steps) on 16 vCPUs, summing to 7.2 min.", "Together these used 1.9 vCPU-hours."]}}